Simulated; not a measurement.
{"formula": "C2H10F10N2Np2", "space_group": "C2/c", "property": "relaxed structure and formation energy", "method": {"name": "r²SCAN+rVV10", "program": "dft", "known_error": "On molecular and organic crystals with hydrogen in our tests, none with a Hubbard U, it put 14 formation energies 0.1 eV per atom below their measured enthalpies, and made volumes 5% too small, on average."}, "notes": ["The values with spin–orbit coupling rest on a further run, with no atom moved and the spins started along c. All the others leave it out. With Pa to Cm we haven't tested the coupling's effect on the formation energy against measurement, and it can differ much between functionals and between programs.", "The hull is built from a list of measured and predicted phases of these elements, in the same method. Most of those were relaxed by a learned potential and then loosely by DFT, which in a few left the potential's cell as it was.", "In our tests the cohesive energies of Th to Cm missed by up to 1 eV per atom.", "The formation energy leaves out zero-point energy, which matters with so much hydrogen, and in our tests those of compounds rich in N–H bonds lay 0.06 to 0.19 eV per atom below their measured enthalpies.", "The groups are judged by their atoms' distances, and leave out bonds to metals.", "A label such as H1 counts that element's sites, in the structure's order.", "The formation energy is relative to N₂ molecules, H₂ molecules, α-Np, graphite and F₂ molecules.", "Our list of phases has no other structure of this formula, so none was compared.", "A partly filled 5f shell has several states in r²SCAN, and a calculation can end in one that is up to 0.1 eV per atom above the lowest, with another gap and another ranking of the magnetic orders.", "The moments on neptunium are the spins alone, without the orbital moment, which opposes the spin and is usually as large or larger. The real moments on neptunium, and their order, may be quite different, or they may vanish.", "Neptunium has no stable isotope, so this crystal is radioactive.", "With spin–orbit coupling a gap in r²SCAN+rVV10 is usually too narrow, so it needn't be nearer the real one than the gap without.", "r²SCAN+rVV10 can choose the wrong magnetic order, or give one to a crystal that really has none."], "caution": "Some of these results are doubtful; see the notes after them.", "structure": {"cell": {"a": 15.838, "b": 6.964, "c": 8.74, "beta": 89.89}, "sites": [["N", "8f", 0.0444, 0.2482, 0.4868], ["H", "8f", -0.0011, 0.31, 0.4167], ["H", "8f", 0.0438, 0.1119, 0.8725], ["H", "8f", 0.0617, 0.0158, 0.634], ["H", "8f", 0.0614, 0.3489, 0.5672], ["H", "8f", 0.0972, 0.2177, 0.4223], ["Np", "8f", 0.2197, 0.4157, 0.1674], ["C", "8f", 0.0118, 0.0721, 0.561], ["F", "8f", 0.08, 0.4259, 0.1691], ["F", "8f", 0.1689, 0.1168, 0.2893], ["F", "8f", 0.1757, 0.1787, 0.9977], ["F", "8f", 0.18, 0.2717, 0.7047], ["F", "8f", 0.1976, 0.4515, 0.4279]], "relaxed_in": "r²SCAN+rVV10", "before_relaxation": {"source": "a measured one from the Crystallography Open Database", "space_group": "C2/c", "cell": {"a": 16.019, "b": 7.057, "c": 8.72, "beta": 91.54}, "sites": [["N", "8f", 0.0464, 0.243, 0.4833], ["H", "8f", 0.0065, 0.2931, 0.4191], ["H", "8f", 0.0363, 0.108, 0.8794], ["H", "8f", 0.0557, 0.0182, 0.6307], ["H", "8f", 0.0617, 0.3304, 0.5554], ["H", "8f", 0.0917, 0.2099, 0.4284], ["Np", "8f", 0.2194, 0.4067, 0.1701], ["C", "8f", 0.0127, 0.0725, 0.5599], ["F", "8f", 0.0817, 0.4249, 0.1639], ["F", "8f", 0.1711, 0.1151, 0.2876], ["F", "8f", 0.1778, 0.1783, 0.9953], ["F", "8f", 0.1812, 0.276, 0.7043], ["F", "8f", 0.1975, 0.4529, 0.4285]]}}, "values": {"formation_energy_eV_per_atom": -1.997, "energy_above_hull_meV_per_atom": 31, "cohesive_energy_eV_per_atom": 4.58, "band_gap_eV": 1.45, "gap_is_direct": true, "least_direct_gap_eV": 1.45, "density_g_per_cm3": 5.0, "volume_Å3_per_atom": 9.27, "magnetic_order": "ferromagnetic", "kind_of_order_is_decided_in_this_method": false, "net_moment_μB_per_formula_unit": 3.0, "formation_energy_with_spin_orbit_eV_per_atom": -1.997, "band_gap_with_spin_orbit_eV": 1.29, "covalent_groups_of_non_metals_per_formula_unit": {"C2H10N2": 1}, "dimensions_of_bonding": 2, "is_polar": false, "nearest_neighbours_Å": {"N–H": 1.03, "H–C": 1.09, "H–F": 1.67, "Np–F": 2.21}, "neighbours": {"N": "3 H (2 at 1.03 and 1 at 1.04 Å) and 1 C at 1.48 Å", "H1": "1 N at 1.04 Å, facing 1 F at 1.67 Å (N–H···F 170°)", "H2 and H3": "1 C at 1.09 Å", "H4 and H5": "1 N at 1.03 Å, facing 1 F at 1.77 to 1.83 Å (N–H···F 164°)", "Np": "9 F at 2.21 to 2.47 Å", "C": "2 H at 1.09 Å (111° apart), 1 N at 1.48 Å and 1 C at 1.51 Å (N–C–C 109°)", "F1": "1 H at 1.67 Å (bonded to another atom) and 1 Np at 2.21 Å", "F2": "1 H at 1.77 Å (bonded to another atom) and 2 Np at 2.28 and 2.47 Å (Np–F–Np 110°)", "F3 and F4": "2 Np at 2.29 to 2.34 Å (113 to 114° apart)", "F5": "1 H at 2.28 Å (bonded to another atom) and 2 Np at 2.32 Å (Np–F–Np 155°)"}, "shortest_distances_of_other_pairs_Å": {"Np–Np": 3.85}, "lowest_mixture_of_other_formulas": [{"formula": "NH4HF2", "space_group": "Pmna", "share_of_atoms": 0.615, "formation_energy_eV_per_atom": -1.183, "structure_is_from": "the Materials Project"}, {"formula": "NpF3", "space_group": "P6_3cm", "share_of_atoms": 0.308, "formation_energy_eV_per_atom": -4.224, "structure_is_by_analogy": true}, {"formula": "C", "share_of_atoms": 0.077}], "energy_above_that_mixture_meV_per_atom": 31}, "measured": ["Measured at 193 K: a = 16.019 Å, b = 7.057 Å, c = 8.720 Å and β = 91.54° (Sullens et al., Acta Crystallographica E, 2004; COD 2203883). The relaxed volume is 2.2% smaller. In the measured cell, the relaxed fractional coordinates put every atom but H within 0.07 Å of its measured place, and every H within 0.18 Å. A measured place of H is often rough, above all where it was found with X-rays, which hardly see H and put it too near the atom that it is bonded to.", "Measured: volume 9.48 Å³/atom (193 K, diffraction)."], "notes_on_the_results": {"notes": ["DFT reaches this structure both by itself and after a learned potential has taken the relaxation's first steps. No distortion of lower symmetry was looked for, except any that an order of spins or orbitals brings, so the crystal may be unstable against one.", "The formula unit of a net moment is CH5F5NNp.", "The lowest orders that were compared lie within 1 meV per magnetic atom of each other, so in this method the crystal would order only below about 10 K, if at all, unless other pairs of spins couple more strongly.", "Through its 9 F, Np shares edges with 3 Np, and corners with 2 Np. That count leaves out N and C.", "The strongest bonds, judged by their lengths, form layers and separate C₂H₁₀N₂ groups, and the shortest contact between those is H–F at 1.67 Å. Between atoms other than H it is N–F at 2.70 Å.", "The relaxed crystal is itself among the listed phases, and the Materials Project or the COD lists a sample in its space group.", "The magnetic order is undecided, since the lowest states are too close to rank with confidence.", "The band gap is direct, at the zone-boundary point k = (1, 0, 0). Both edges of the gap belong to the majority spin. The conduction bands are as low at Γ, to within 0.01 eV. r²SCAN puts the filled 5f levels of neptunium too high and the empty ones too low, so the real gap may be much wider than r²SCAN's, as it was by 1.5 to 2 eV in our tests of three dioxides. Here k is in the reciprocal axes of the conventional cell."]}, "run_times": {"relaxation_and_ground_state": ["The learned potential PET-OMat, first guess at the structure, which DFT may not use (52 atoms): 16 s on 4 vCPUs (AMD EPYC).", "r²SCAN+rVV10 single point, 17 runs: from 27 s (52 atoms, 24 k-points, light settings) to 1.8 min (104 atoms, 16 k-points, spin-polarised, light settings) on 16 vCPUs (AMD EPYC), summing to 21 min.", "r²SCAN+rVV10 relaxation, 5 runs (spin-polarised): from 4.1 min (52 atoms, 100 k-points, 2 steps) to 14 min (104 atoms, 50 k-points, 2 steps) on 16 vCPUs (AMD EPYC), summing to 45 min.", "r²SCAN+rVV10 single point with band energies, 3 runs (52 atoms, spin-polarised): from 73 s (18 k-points, bands at 13 k-points) to 3.0 min (100 k-points, bands at 63 k-points) on 16 vCPUs (AMD EPYC), summing to 6.7 min.", "r²SCAN+rVV10+SOC single point with band energies, 2 runs (52 atoms, 18 k-points): 11 min (bands at 13 k-points) and 57 min (with a search for the band edges over many further k-points) on 16 vCPUs (AMD EPYC).", "Together these used 37 vCPU-hours."]}}